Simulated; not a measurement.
{"case": "Pt in place of Ni at the interface of NiSi(101) on Si(111)", "method": "The results below are calculated by density functional theory, and not measured. Each follows the name of its functional. The learned potential PET-MAD relaxed 203 starting structures. From its lowest, r²SCAN in our DFT code (PAW, 500 eV, Gaussian smearing of 0.1 eV) relaxed 16 to 0.02 eV/Å on a shifted 3×3 k-mesh, and gave the listed sites' values on 6×6. The slab has a dipole correction. Its two ends are held, at the distance that PET-MAD's relaxation or else the clean cell gave, unless r²SCAN's stress across it was over 0.3 GPa and so reset that. HSE06, also in our DFT code, ran on the whole cell at r²SCAN's structures. Its value is its difference from r²SCAN on 4×4, added to r²SCAN's. Taking that on 3×3 instead moves the energies and shifts that are given by up to 0.02 eV. For 3 of HSE06's sites our DFT code warned that a state with a gap or unpaired electrons might lie lower, which wasn't pursued. Band edges are the bulk crystal's in the same functional, placed in the cell by the potential at its atoms. For the lower density, only each region's lowest site, and any undistorted rival of a distorted one, were relaxed again by r²SCAN in a wider cell, with spin where they had it and values on 3×3. The meshes leave a change of under about 0.03 eV between the densities unresolved. A site has spin only where a moment is given. Nothing has spin–orbit coupling.", "check_against_measurements": "This method failed its check against measurements: r²SCAN missed 14 segregation and partition energies at silicides and germanides by 0.46 eV (root mean square), against 0.28 eV for guessing zero, though nearly all of those rest on one study each and about half weren't at equilibrium. Its shifts at the lowest site missed 22 measured changes in the effective barrier, mostly at unknown densities of dopant, by 0.26 eV, against 0.29 eV for guessing no change, and had the right sign for only 11 of the 15 that were 0.1 eV or more. No measurement tested the segregation energy from the semiconductor's interior, which site is lowest, the barriers themselves, or any value in HSE06 or at the lower density.", "numerical_checks": "In 24 cases at contacts, r²SCAN single points in VASP came within 0.08 eV of our DFT code's for one segregation energy each and any shift, and a finer k-mesh moved those by up to 0.04 eV. A longer search found no lower site for that energy but for a form of Se in Si that only a dense sheet can take. A slab thinner by a fifth moved four dopants' energies at one contact by up to 0.07 eV from the semiconductor's interior and 0.13 eV from the metal's.", "limits": "This is one ordered interface at 0 K, with one dopant atom in each cell. It has no steps, dislocations, vacancies, clusters or second phases, which can dominate a real sample, and nothing tests whether so much of the dopant would dissolve.", "interface": "Calculated figures here are r²SCAN's, unless another method is named. NiSi (MnP type, space group Pnma, with a = 5.11, b = 3.35 and c = 5.57 Å before straining) is laid with its (101) face on Si(111), and its [1 0 −1] direction along the semiconductor's [1 0 −1]. The semiconductor has r²SCAN's own lattice, and the contact is strained to fit it, by +1.9% along that direction and −0.4% across it. That leaves it under a mean tension of 2.4 GPa, which a relaxed film lacks. That stress lowers a dopant's energy inside the contact by about 0.08 eV for each 5 Å³ that it adds, and does the opposite for one that shrinks the crystal. This orientation was picked because it fits a small cell, and needn't be the one in which a real film grows. The Si ends in a plane of 4 Si. The next plane has 4 Si, and the one over it 4 Ni and 2 Si. At the interface, 3 Si lie off the contact's own sites, and are counted with it. The bonds from the semiconductor to the contact, up to 1.2 times the sum of the covalent radii, are 4 Si–Si of 2.31 to 2.40 Å. The slab has 29 Å of the semiconductor under 15 Å of the contact. The contact's far face is held on the strained crystal's sites, and is bare. Hydrogen closes every bond of the semiconductor's far face. The learned potential PET-MAD searched over where each crystal ends and how the two lie, with single atoms of Ni and Si added or removed, and r²SCAN relaxed 10 of its lowest structures. The lowest of those was taken. Short anneals with that potential then found no lower arrangement of the same atoms. The search may have missed a lower structure, and kept only abrupt ones, so any mixing or further reaction of the two crystals is left out. The structure wasn't compared with a measured one.", "definitions": "The segregation energy is that of the cell with Pt on the lowest site found at the interface, less that with it on the lowest found in one side's interior, both in place of Ni. It is negative where the dopant prefers the interface, which reaches from about 3.1 Å under the boundary to 3.5 Å over it. The boundary is the height at which Si, below, meets NiSi. The energies in sites count from that lowest site at the interface. Every cell is neutral and has one dopant, so in an interior too the dopants form a sheet. Its carriers can pass to the other side, 1 to 2 nm away, so that reference isn't a bulk crystal's at a set Fermi level. The shift is the doped cell's barrier for electrons less the clean cell's, from the electrostatic potential at the deep atoms of each side, so that it includes any band bending in the first 1 to 2 nm. The barrier for holes changes by as much the other way. A barrier lies between the Fermi level and a band edge of bulk Si, and is negative where the Fermi level is in that band. Pt was also tried in place of Si or as an interstitial, with DFT only where the potential put that near the lowest. Sites that replace different atoms are compared at the chemical potentials that the crystals Si and NiSi set.", "dopant_density_in_1e14_per_cm2": 1.95, "segregation_energy_eV": {"from the interior of NiSi": {"r2SCAN": -0.28, "HSE06": -0.22}}, "electron_barrier_shift_eV": {"r2SCAN": -0.04, "HSE06": -0.04}, "lowest_site_at_the_interface": {"relaxed_in": "r2SCAN", "place": "the second atomic layer of NiSi", "sort": "in place of Ni", "height_over_the_boundary_A": 2.3, "neighbours": "7 Si at 2.42 to 2.56 Å and 2 Ni at 2.79 to 2.87 Å", "replaces_atom": 101}, "barriers_eV": {"r2SCAN": {"clean": {"for electrons": 0.39, "for holes": 0.39}, "doped": {"for electrons": 0.35, "for holes": 0.43}}, "HSE06": {"clean": {"for electrons": 0.52, "for holes": 0.64}, "doped": {"for electrons": 0.48, "for holes": 0.68}}}, "at_a_lower_density_in_r2SCAN": {"dopant_density_in_1e14_per_cm2": 0.97, "segregation_energy_eV": {"from the interior of NiSi": -0.27}, "electron_barrier_shift_eV": -0.01, "neighbours_at_the_interface": "7 Si at 2.42 to 2.55 Å and 2 Ni at 2.77 to 2.91 Å"}, "over_all_sorts_of_site_in_r2SCAN": {"lowest_sort": {"at the interface": "in place of Ni", "inside Si": "in place of Si", "inside NiSi": "in place of Ni"}, "segregation_energy_eV": {"from the interior of Si": -1.88, "from the interior of NiSi": -0.28}, "electron_barrier_shift_eV": -0.04}, "sites": [{"relaxed_in": "r2SCAN", "place": "the interior of Si", "sort": "in place of Si", "height_over_the_boundary_A": -14.5, "neighbours": "4 Si at 2.33 to 2.35 Å", "replaces_atom": 36, "counts_as_the_interface": false, "energy_eV": {"r2SCAN": 1.88}}, {"relaxed_in": "r2SCAN", "place": "the second atomic layer of NiSi", "sort": "in place of Ni", "height_over_the_boundary_A": 2.3, "neighbours": "7 Si at 2.42 to 2.56 Å and 2 Ni at 2.79 to 2.87 Å", "replaces_atom": 101, "counts_as_the_interface": true, "energy_eV": {"r2SCAN": 0.0, "HSE06": 0.0}, "electron_barrier_shift_eV": {"r2SCAN": -0.04, "HSE06": -0.04}}, {"relaxed_in": "r2SCAN", "place": "the second atomic layer of NiSi", "sort": "in place of Ni", "height_over_the_boundary_A": 2.3, "neighbours": "7 Si at 2.42 to 2.56 Å and 2 Ni at 2.77 to 2.87 Å", "replaces_atom": 88, "counts_as_the_interface": true, "energy_eV": {"r2SCAN": 0.01, "HSE06": 0.01}, "electron_barrier_shift_eV": {"r2SCAN": -0.02, "HSE06": -0.02}}, {"relaxed_in": "r2SCAN", "place": "the second atomic layer of NiSi", "sort": "in place of Ni", "height_over_the_boundary_A": 2.4, "neighbours": "7 Si at 2.45 to 2.57 Å and 1 Ni at 2.78 Å", "replaces_atom": 100, "counts_as_the_interface": true, "energy_eV": {"r2SCAN": 0.24}, "electron_barrier_shift_eV": {"r2SCAN": -0.03}}, {"relaxed_in": "r2SCAN", "place": "the second atomic layer of NiSi", "sort": "in place of Ni", "height_over_the_boundary_A": 2.6, "neighbours": "6 Si at 2.27 to 2.46 Å and 1 Ni at 2.62 Å", "replaces_atom": 87, "counts_as_the_interface": true, "energy_eV": {"r2SCAN": 0.47}, "electron_barrier_shift_eV": {"r2SCAN": -0.02}}, {"relaxed_in": "r2SCAN", "place": "the interior of NiSi", "sort": "in place of Ni", "height_over_the_boundary_A": 8.6, "neighbours": "6 Si at 2.36 to 2.50 Å and 4 Ni at 2.68 to 2.77 Å", "replaces_atom": 115, "counts_as_the_interface": false, "energy_eV": {"r2SCAN": 0.28, "HSE06": 0.22}}, {"relaxed_in": "r2SCAN", "place": "the interior of NiSi", "sort": "in place of Ni", "height_over_the_boundary_A": 10.0, "neighbours": "6 Si at 2.37 to 2.50 Å and 4 Ni at 2.70 to 2.77 Å", "replaces_atom": 118, "counts_as_the_interface": false, "energy_eV": {"r2SCAN": 0.28}}], "change_in_an_electrons_potential_energy": {"about": "In r²SCAN, with the dopant on that lowest site: the median over the other atoms in slices of 4 Å, against the deep atoms of Si.", "height_over_the_boundary_A": [-30, -27, -23, -18, -14, -10, -6, -2, 2, 6, 10, 14, 16], "eV": [0.0, 0.0, 0.0, 0.0, 0.0, 0.0, 0.0, 0.0, -0.04, 0.03, 0.04, 0.04, 0.05]}, "structures": {"about": "Cartesian positions in Å, both relaxed in r²SCAN. The doped one has the lowest site at the interface, and began from PET-MAD's relaxed structure. Atoms count from 1.", "cell": [[0.0, 6.6678, 0.0], [-7.6993, 0.0, 0.0], [0.0, 0.0, 60.8106]], "boundary_z": 38.18, "held_atoms": [1, 2, 8, 9, 15, 16, 22, 23, 29, 30, 31, 32, 126, 127, 128, 129, 130, 131, 132, 133, 145, 146, 147, 148, 149, 150, 151, 152], "clean": ["Si -5.764 3.333 7.995", "Si -3.839 4.444 8.755", "Si -3.841 4.445 11.110", "Si -1.916 5.556 11.897", "Si -1.918 5.556 14.254", "Si -7.692 6.667 15.041", "Si -7.694 6.668 17.399", "Si -7.689 6.666 7.995", "Si -5.764 1.110 8.755", "Si -5.766 1.111 11.110", "Si -3.841 2.222 11.897", "Si -3.843 2.222 14.254", "Si -1.918 3.333 15.040", "Si -1.919 3.334 17.398", "Si -1.914 3.333 7.995", "Si -7.689 4.444 8.755", "Si -7.691 4.445 11.110", "Si -5.766 5.556 11.897", "Si -5.767 5.556 14.254", "Si -3.843 6.667 15.041", "Si -3.844 6.668 17.399", "Si -3.839 6.666 7.995", "Si -1.914 1.110 8.755", "Si -1.916 1.111 11.110", "Si -7.691 2.222 11.897", "Si -7.692 2.222 14.254", "Si -5.768 3.333 15.040", "Si -5.769 3.334 17.398", "H -5.764 3.333 6.500", "H -7.689 6.666 6.500", "H -1.914 3.333 6.500", "H -3.839 6.666 6.500", "Si -5.769 1.111 18.185", "Si -5.771 1.112 20.543", "Si -3.846 2.223 21.330", "Si -3.848 2.224 23.688", "Si -1.924 3.335 24.477", "Si -1.927 3.335 26.836", "Si -7.701 4.447 27.620", "Si -7.705 4.447 29.979", "Si -5.787 5.563 30.772", "Si -7.694 4.445 18.184", "Si -7.695 4.445 20.542", "Si -5.770 5.556 21.327", "Si -5.771 5.556 23.684", "Si -3.848 6.668 24.470", "Si -3.850 6.668 26.827", "Si -1.921 1.106 27.607", "Si -1.919 1.102 29.961", "Si -7.706 2.220 30.753", "Si -1.919 1.111 18.186", "Si -1.921 1.112 20.544", "Si -7.696 2.223 21.331", "Si -7.697 2.224 23.690", "Si -5.772 3.335 24.477", "Si -5.774 3.337 26.837", "Si -3.850 4.451 27.625", "Si -3.853 4.455 29.987", "Si -1.925 5.557 30.784", "Si -3.844 4.445 18.184", "Si -3.845 4.445 20.541", "Si -1.921 5.556 21.329", "Si -1.922 5.557 23.686", "Si -7.695 6.667 24.469", "Si -7.695 6.666 26.825", "Si -5.773 1.112 27.617", "Si -5.773 1.114 29.975", "Si -3.835 2.222 30.738", "Si -5.798 5.563 33.134", "Si -3.870 0.010 33.894", "Si -3.900 0.019 36.244", "Si -2.466 1.166 39.442", "Si -7.708 2.221 33.108", "Si -5.756 3.308 33.832", "Si -5.720 3.309 36.163", "Si -3.847 4.466 37.010", "Si -4.459 4.518 39.267", "Si -1.931 5.559 33.153", "Si -0.018 0.022 33.955", "Si -0.022 0.046 36.338", "Si -5.736 1.171 39.537", "Si -3.822 2.220 33.085", "Si -1.918 3.331 33.937", "Si -1.917 3.329 36.315", "Si -7.625 4.435 36.931", "Si -6.796 4.504 39.088", "Ni -0.251 4.511 40.892", "Ni -4.119 6.390 40.586", "Ni -2.935 6.154 42.953", "Ni -6.649 4.504 42.990", "Si -1.287 4.507 42.937", "Si -6.411 6.209 41.332", "Si -1.841 6.068 40.905", "Si -4.433 4.504 42.044", "Ni -4.482 4.506 44.382", "Ni -0.663 6.203 44.421", "Si -2.921 6.168 45.222", "Si -6.087 6.167 44.586", "Si -0.969 4.506 45.960", "Ni -0.275 1.161 40.704", "Ni -4.120 2.625 40.572", "Ni -2.932 2.857 42.950", "Ni -6.735 1.175 43.041", "Si -1.319 1.171 42.796", "Si -6.422 2.802 41.316", "Si -1.830 2.938 40.898", "Si -4.513 1.179 42.290", "Ni -4.459 1.173 44.488", "Ni -0.663 2.810 44.419", "Si -2.919 2.846 45.221", "Si -6.087 2.845 44.589", "Si -0.984 1.173 45.986", "Si -5.783 1.142 37.133", "Si -2.011 1.109 37.122", "Ni -7.106 6.168 46.731", "Ni -3.223 4.506 46.779", "Si -5.490 4.506 46.557", "Ni -0.964 4.506 48.223", "Ni -4.854 6.166 48.154", "Ni -3.620 6.172 50.486", "Ni -7.413 4.506 50.539", "Si -1.994 4.506 50.356", "Si -7.100 6.171 48.990", "Si -2.577 6.169 48.375", "Si -5.177 4.506 49.728", "Ni -5.131 4.506 51.980", "Ni -1.325 6.173 51.924", "Ni -0.077 6.173 54.255", "Ni -3.883 4.506 54.311", "Si -6.162 4.506 54.104", "Si -3.571 6.173 52.748", "Si -6.744 6.173 52.130", "Si -1.636 4.506 53.486", "Ni -7.107 2.845 46.732", "Ni -3.230 1.173 46.799", "Si -5.508 1.172 46.588", "Ni -0.968 1.173 48.227", "Ni -4.854 2.846 48.154", "Ni -3.620 2.840 50.486", "Ni -7.413 1.172 50.532", "Si -1.996 1.172 50.365", "Si -7.100 2.842 48.990", "Si -2.577 2.843 48.376", "Si -5.171 1.172 49.724", "Ni -5.131 1.172 51.980", "Ni -1.325 2.839 51.924", "Ni -0.077 2.839 54.255", "Ni -3.883 1.172 54.311", "Si -6.162 1.172 54.104", "Si -3.571 2.839 52.748", "Si -6.744 2.839 52.130", "Si -1.636 1.172 53.486"], "doped": ["Si -5.764 3.333 7.901", "Si -3.839 4.444 8.661", "Si -3.846 4.447 11.016", "Si -1.922 5.559 11.803", "Si -1.927 5.561 14.160", "Si -7.702 6.673 14.947", "Si -7.708 6.675 17.305", "Si -7.689 6.666 7.901", "Si -5.764 1.110 8.661", "Si -5.771 1.113 11.016", "Si -3.847 2.225 11.803", "Si -3.852 2.227 14.160", "Si -1.928 3.338 14.946", "Si -1.933 3.341 17.304", "Si -1.914 3.333 7.901", "Si -7.689 4.444 8.661", "Si -7.696 4.447 11.016", "Si -5.772 5.559 11.803", "Si -5.777 5.561 14.160", "Si -3.853 6.673 14.947", "Si -3.858 6.675 17.305", "Si -3.839 6.666 7.901", "Si -1.914 1.110 8.661", "Si -1.921 1.113 11.016", "Si -7.696 2.225 11.803", "Si -7.702 2.227 14.160", "Si -5.778 3.338 14.946", "Si -5.783 3.341 17.304", "H -5.764 3.333 6.406", "H -7.689 6.666 6.406", "H -1.914 3.333 6.406", "H -3.839 6.666 6.406", "Si -5.784 1.119 18.091", "Si -5.789 1.122 20.449", "Si -3.865 2.233 21.235", "Si -3.871 2.236 23.593", "Si -1.947 3.347 24.382", "Si -1.954 3.349 26.741", "Si -7.729 4.462 27.525", "Si -7.737 4.465 29.883", "Si -5.817 5.578 30.676", "Si -7.709 4.452 18.090", "Si -7.714 4.455 20.448", "Si -5.790 5.566 21.233", "Si -5.795 5.568 23.590", "Si -3.872 6.681 24.376", "Si -3.878 6.684 26.733", "Si -1.950 1.121 27.515", "Si -1.954 1.119 29.870", "Si -7.739 2.239 30.659", "Si -1.934 1.119 18.091", "Si -1.939 1.121 20.450", "Si -7.715 2.233 21.236", "Si -7.720 2.236 23.594", "Si -5.796 3.347 24.382", "Si -5.802 3.351 26.741", "Si -3.878 4.465 27.527", "Si -3.885 4.471 29.886", "Si -1.959 5.572 30.687", "Si -3.859 4.452 18.090", "Si -3.864 4.455 20.447", "Si -1.940 5.566 21.235", "Si -1.945 5.569 23.593", "Si -7.719 6.680 24.376", "Si -7.723 6.682 26.732", "Si -5.802 1.127 27.525", "Si -5.806 1.131 29.884", "Si -3.869 2.243 30.646", "Si -5.829 5.579 33.037", "Si -3.904 0.037 33.794", "Si -3.936 0.045 36.142", "Si -2.361 1.142 39.362", "Si -7.747 2.242 33.014", "Si -5.799 3.328 33.751", "Si -5.774 3.323 36.087", "Si -3.896 4.495 36.896", "Si -4.516 4.645 39.135", "Si -1.969 5.575 33.055", "Si -0.053 0.037 33.842", "Si -0.059 0.053 36.215", "Si -5.840 1.117 39.433", "Si -3.863 2.246 32.994", "Si -1.956 3.349 33.851", "Si -1.960 3.344 36.234", "Si -7.677 4.456 36.859", "Si -6.859 4.570 39.022", "Ni -0.231 4.553 40.879", "Ni -4.129 6.425 40.531", "Ni -2.922 6.141 42.957", "Ni -6.644 4.499 42.994", "Si -1.270 4.508 42.928", "Si -6.379 6.205 41.352", "Si -1.866 6.054 40.890", "Si -4.439 4.560 42.063", "Ni -4.470 4.500 44.385", "Ni -0.651 6.200 44.420", "Si -2.903 6.164 45.228", "Si -6.079 6.165 44.595", "Si -0.956 4.499 45.959", "Ni -0.263 1.102 40.653", "Pt -4.125 2.627 40.462", "Ni -2.900 2.856 42.955", "Ni -6.726 1.175 43.033", "Si -1.308 1.155 42.787", "Si -6.519 2.795 41.301", "Si -1.721 2.917 40.888", "Si -4.504 1.126 42.327", "Ni -4.444 1.175 44.506", "Ni -0.647 2.803 44.414", "Si -2.899 2.844 45.221", "Si -6.075 2.843 44.592", "Si -0.974 1.173 45.984", "Si -5.834 1.143 37.034", "Si -2.032 1.113 37.023", "Ni -7.101 6.167 46.731", "Ni -3.213 4.505 46.779", "Si -5.481 4.503 46.561", "Ni -0.960 4.504 48.223", "Ni -4.849 6.163 48.154", "Ni -3.618 6.171 50.487", "Ni -7.409 4.505 50.539", "Si -1.991 4.505 50.357", "Si -7.097 6.170 48.991", "Si -2.572 6.168 48.379", "Si -5.174 4.506 49.730", "Ni -5.131 4.506 51.980", "Ni -1.325 6.173 51.924", "Ni -0.077 6.173 54.255", "Ni -3.883 4.506 54.311", "Si -6.162 4.506 54.104", "Si -3.571 6.173 52.748", "Si -6.744 6.173 52.130", "Si -1.636 4.506 53.486", "Ni -7.096 2.842 46.734", "Ni -3.218 1.171 46.800", "Si -5.499 1.170 46.597", "Ni -0.964 1.171 48.227", "Ni -4.848 2.845 48.156", "Ni -3.618 2.840 50.485", "Ni -7.411 1.171 50.533", "Si -1.994 1.171 50.365", "Si -7.096 2.839 48.993", "Si -2.571 2.843 48.379", "Si -5.168 1.170 49.726", "Ni -5.131 1.172 51.980", "Ni -1.325 2.839 51.924", "Ni -0.077 2.839 54.255", "Ni -3.883 1.172 54.311", "Si -6.162 1.172 54.104", "Si -3.571 2.839 52.748", "Si -6.744 2.839 52.130", "Si -1.636 1.172 53.486"]}, "run_times": ["r²SCAN relaxation in our DFT code, 21 runs (152 to 304 atoms): 194 to 809 s each on 16 vCPUs (AMD EPYC, Intel Xeon).", "search of the dopant's sites with the learned potential PET-MAD (152 atoms): 812 s on 16 vCPUs (AMD EPYC).", "r²SCAN single point in our DFT code, 22 runs (2 to 304 atoms): 3 to 727 s each on 16 vCPUs (AMD EPYC).", "r²SCAN single point in our DFT code (152 atoms): 510 s on 32 vCPUs (AMD EPYC).", "HSE06 single point in our DFT code, 8 runs (152 atoms): 283 to 484 s each on 32 vCPUs (AMD EPYC).", "r²SCAN band edges of a bulk crystal in our DFT code, 2 runs (2 atoms): 5 s each on 16 vCPUs (AMD EPYC).", "HSE06 band edges of a bulk crystal in our DFT code (2 atoms): 7 s on 16 vCPUs (AMD EPYC)."]}